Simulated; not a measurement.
{"formula": "CsIrHBr6", "space_group": "P1", "property": "band gap", "method": {"name": "HSE06, without phonons or spin–orbit coupling", "program": "The DFT code (and the DFT code for the ground state's spin–orbit coupling)", "known_error": "In our one test on a magnet of a 4d or 5d metal HSE06's gap was about 2 eV wider than the measured one, and in 44 magnetic insulators of 3d metals it missed by 0.7 eV on average."}, "notes": ["Whether the gap is direct is judged in the zone of the magnetic cell, which is twice as large as the crystal's primitive cell and folds its bands.", "HSE06 with spin–orbit coupling isn't set up here for magnets.", "Spin–orbit coupling, which is left out, may change this gap.", "An atomic sphere holds only a third to three quarters of a 4d or 5d ion's spin.", "The remaining notes are on the crystal's structure and ground state.", "The ground state's two gaps alone don't show whether spin–orbit coupling has inverted the bands.", "The magnetic orders were compared without spin–orbit coupling, which is strong on Ir, and can change which is lowest.", "r²SCAN+rVV10 can choose the wrong magnetic order, or give one to a crystal that really has none."], "structure": {"cell": {"a": 6.024, "b": 6.499, "c": 7.225, "alpha": 89.3, "beta": 91.65, "gamma": 94.62}, "sites": [["Cs", "1a", 0, 0, 0], ["Ir", "1a", 0.7576, 0.326, 0.4993], ["H", "1a", 0.3048, 0.5511, 0.4034], ["Br", "1a", -0.0087, 0.4955, 0.7502], ["Br", "1a", 0.0179, 0.5016, 0.2692], ["Br", "1a", 0.5106, 0.1567, 0.7247], ["Br", "1a", 0.5323, 0.1792, 0.2351], ["Br", "1a", 0.5289, 0.6361, 0.4939], ["Br", "1a", 0.9856, 0.0289, 0.5031]], "relaxed_in": "r²SCAN+rVV10", "starting_structure": "a calculated one from the Alexandria database"}, "values": {"band_gap_eV": 0.98, "gap_type": "direct", "least_direct_gap_eV": 0.98, "band_gap_with_spin_orbit_eV": null, "sizes_of_the_largest_moments_within_atomic_spheres_μB": {"Ir": 0.53}}, "ground_state": {"method": "r²SCAN+rVV10", "program": "The DFT code, and the DFT code for spin–orbit coupling, in r²SCAN's locally collinear form", "energy_above_hull_meV_per_atom": 85, "band_gap_eV": 0.13, "band_gap_with_spin_orbit_eV": 0.3, "magnetic_order": "antiferromagnetic"}, "notes_on_the_results": {"notes": ["The remaining notes are on the crystal's structure and ground state.", "Spin–orbit coupling takes the ground state's largest spin moment from 0.42 to 0.03 μB.", "The two runs' gaps are 0.30 eV with the coupling and 0.15 eV without it. The gap with the coupling is given as it stands, so its difference from the ground state's own gap includes the change of PAW data. The spins' common axis was held where it started, and another may be lower in energy.", "With spin–orbit coupling, Ir's spin density can point many ways within each atom, and r²SCAN has no unique form for that. The run with it takes the locally collinear form, which follows the spin's direction at each point. The gap and Ir's spin can depend strongly on that choice, and on the code. The projected form, which is the DFT code's default and takes only the spin along one axis, tends to give narrower gaps, and the multicollinear form wider ones. None is known to be the most accurate."]}, "run_times": {"this_property": ["HSE06 single point with band energies, 3 runs (18 atoms, 18 k-points, spin-polarised): from 36 s to 2.1 min (both of those: bands at 10 k-points) on 32 vCPUs, summing to 3.4 min.", "PBEsol+U single point, 6 runs (18 atoms, 6 k-points, spin-polarised): 7 to 9 s each on 4 vCPUs (AMD EPYC), summing to 48 s.", "PBEsol+U search for the lowest filling of the orbitals (18 atoms, 6 k-points, spin-polarised, light settings): 43 s on 4 vCPUs (AMD EPYC).", "Together these used 1.9 vCPU-hours."]}}